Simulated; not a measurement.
{"formula": "AgZn2GaO4", "space_group": "I-42m", "property": "point defect", "of": {"defect": "Mg on Ga's site"}, "method": {"name": "HSE06 supercell at one k-point, with the atoms held where r²SCAN left them after a search in PBEsol, and corrected for its size", "program": "VASP 6.6.1, with our DFT code for the band gap and the permittivities, and pydefect 0.10.1 for the correction", "known_error": "Only two deep acceptors' levels were checked, which were 0.06 and 0.13 eV deeper than measured; it binds localised holes less deeply than our study in r²SCAN, by up to 2 eV in the widest gaps."}, "notes": ["Charges from +1 to −1 were calculated, in a supercell of 64 atoms whose images lie 9.7 Å apart. There, at one mean-value k-point, away from Γ, VASP relaxed ten defect structures with PBEsol, and then, with r²SCAN, the best at each charge that the defect held. A relaxation stops, often at its first step in the second functional, once it is predicted to gain under 4 meV more in the first or 8 meV in the second, and that gain is counted. One that runs out of steps may have up to 50 meV left. The size correction (after Kumagai and Oba) uses a static permittivity of 9.4 to 10.9 by axis.", "Only the nearest neighbours are listed, so longer bonds may be left out.", "The remaining notes are on the crystal's structure and ground state.", "r²SCAN puts Cu's and Ag's filled d levels too high, so such a compound's gap is typically 0.8 to 1.5 eV too narrow, and can close."], "caution": "Some of these results are doubtful; see the notes after them.", "values": {"host_band_gap_eV": 1.65, "stable_charges": [0, -1], "further_charges_may_be_stable": true, "transition_levels": [{"charges": "0/-1", "above_valence_band_eV": null, "below_conduction_band_eV": null}]}, "structure": {"cell": {"a": 4.84, "c": 8.588}, "sites": [["Ag", "2a", 0, 0, 0], ["Zn", "4d", 0, 0.5, 0.25], ["Ga", "2b", 0, 0, 0.5], ["O", "8i", 0.2091, 0.2091, 0.3637]], "relaxed_in": "r²SCAN", "starting_structure": "a calculated one from the Alexandria database"}, "ground_state": {"method": "r²SCAN", "program": "our DFT code", "energy_above_hull_meV_per_atom": 79, "magnetic_order": "none"}, "notes_on_the_results": {"notes": ["VASP then ran HSE06 on two of the defect's structures and on the perfect cell, with the atoms held. Those are the states that were stable in r²SCAN or might become so, and the hybrid hasn't tested any other charge. The valence-band top is the perfect cell's highest level, moved by r²SCAN's step from its k-point to the true top, and the gap of 1.6 eV is HSE06's by our DFT code.", "As the Fermi level rises through the gap, the defect's charge goes from 0 to −1. (0/−1) isn't settled: at a charge of 0, the study in r²SCAN, with self-interaction taken out, traps its hole, and the hybrid binds it less than that study does, and by under 0.6 eV if at all, on a structure from that study. It isn't known whether the defect can turn positive.", "Counting from the valence-band top, the study from r²SCAN's energies, in the same gap, has (0/−1) at 0.92 eV. That study's energy at a charge of 0 isn't plain r²SCAN's, whose self-interaction tends to spread a carrier. The trapped hole's energy is taken from its orbital, as calculated in the same structure without that carrier.", "At a charge of −1, it has 4 O at 1.93 Å, where Ga had 4 O at 1.85 Å.", "With self-interaction taken out, the study in r²SCAN traps a hole 0.92 eV from the valence-band top, at a charge of 0. Methods can differ by half an eV or more on such a carrier, even on one structure.", "These further numbers aren't settled. A state at a charge of 0 isn't counted, since a carrier is bound less than in r²SCAN with its self-interaction taken out. If it is counted, then by HSE06's own states, at 0 and −1, (0/−1) lies 0.57 eV above the valence-band top.", "No starting structure put a second hole into the first one's distortion, so a state with two may lie lower than any here, which would deepen its level or add one."]}, "run_times": {"this_property": ["Our DFT code, r²SCAN single point (8 atoms, 5×5×5 k-mesh): 4 s on 4 vCPUs (AMD EPYC 9R45).", "Our DFT code, HSE06 single point (8 atoms, 6×6×6 k-mesh): 22 s on 16 vCPUs (AMD EPYC).", "Our DFT code, r²SCAN single point with band energies (8 atoms, 6×6×6 k-mesh, bands at 4 k-points): 7 s on 4 vCPUs (AMD EPYC).", "Our DFT code, r²SCAN DFPT Γ-point phonons, permittivity and Born charges with their ground state (8 atoms, 432 k-points, 12×12×12 k-mesh for the density and further k-points of its own for the field's response): 2.1 min on 16 vCPUs (AMD EPYC).", "pydefect, finite-size charge corrections, 14 runs: 2 s each on 4 vCPUs, summing to 28 s.", "Its runs, timed or not, include those on the perfect crystal, and the semilocal search for the defect's structures."]}}